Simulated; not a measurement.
{"formula": "V2AlC", "space_group": "P6_3/mmc", "property": "relaxed structure and ground state", "method": {"name": "vdW-DF2", "program": "VASP 6.6.1", "in_general": "The crystal is relaxed with density functional theory in VASP, a plane-wave PAW code, using vdW-DF2, a nonlocal van der Waals functional, with spin. DFT starts from a learned potential's guess (PET-MAD or PET-OMat) where that lies near the starting structure, and from the starting structure too where the guess goes far. A few collinear magnetic orders are tried wherever a moment survives, and the relaxation keeps the starting symmetry unless such an order lowers it. All this is at 0 K, for perfectly ordered crystals, without zero-point energy, spin–orbit coupling or a Hubbard U. VASP gives the energies, forces and stresses, and our own optimiser moves the atoms and the cell, with the stress corrected for the finite cutoff."}, "structure": {"cell": {"a": 2.955, "c": 13.246}, "sites": [["V", "4f", "1/3", "2/3", 0.5863], ["Al", "2c", "1/3", "2/3", 0.25], ["C", "2a", 0, 0, 0]], "relaxed_in": "vdW-DF2", "starting_structure": "a calculated one from the Materials Project", "before_relaxation": {"space_group": "P6_3/mmc", "cell": {"a": 2.888, "c": 13.105}, "sites": [["V", "4f", "1/3", "2/3", 0.5864], ["Al", "2c", "1/3", "2/3", 0.25], ["C", "2a", 0, 0, 0]]}}, "values": {"volume_Å3_per_atom": 12.52, "density_g_per_cm3": 4.67, "formation_energy_eV_per_atom": -0.426, "band_gap_eV": 0.0, "magnetic_order": "none"}, "notes_on_the_results": {"notes": ["Relaxed V₂AlC: space group P6_3/mmc, 8 atoms in the primitive cell, 12.52 Å³ per atom, 4.67 g/cm³", "Neighbours: V has 3 C at 2.05 Å, 3 Al at 2.76 Å and 9 V (3 at 2.85 and 6 at 2.95 Å). Al has 6 V at 2.76 Å and 6 Al at 2.95 Å [anticuboctahedron]. C has 6 V at 2.05 Å [CV₆ octahedron].", "Formation energy: −0.426 eV per atom, from bcc V (space group Im-3m), fcc Al (space group Fm-3m) and graphite (space group P6_3/mmc).", "Magnetism: no moments. No lower state came from starting with parallel or opposed spins.", "Band gap (vdW-DF2): none, so it is a metal. The density of states at the Fermi level, averaged over about 0.1 eV, is 0.68 per eV per atom."]}, "run_times": {"this_calculation": ["VASP, vdW-DF2 single point, 10 runs (8 atoms): from 34 s (324 k-points, light settings) to 1.8 min (363 k-points, spin-polarised, light settings) on 16 vCPUs, summing to 10 min.", "VASP, vdW-DF2 single point, 2 runs (16 atoms, 162 k-points, spin-polarised, light settings): 2.4 to 3.1 min each on 32 vCPUs (AMD EPYC).", "The learned potential PET-OMat, finite-difference Hessian to precondition DFT's relaxation (8 atoms): 8 s on 4 vCPUs (AMD EPYC).", "VASP, vdW-DF2 relaxation (8 atoms, 300 k-points, 4 steps): 3.0 min on 16 vCPUs (AMD EPYC).", "VASP, vdW-DF2 single point with band energies (8 atoms, 507 k-points, bands at 111 k-points): 71 s on 16 vCPUs (AMD EPYC).", "Together these used 6.8 vCPU-hours."]}}